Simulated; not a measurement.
{"formula": "TlMnBr2Cl", "space_group": "P4/mmm", "property": "relaxed structure and formation energy", "method": {"name": "r²SCAN+U+rVV10 (U = 1.7 eV on Mn)", "program": "our DFT code", "known_error": "On oxides and halides with a U in our tests, it missed measured formation enthalpies by 0.03 eV per atom and volumes by 2% on average. Its competing phases and elements may have used any of our builds. Put on one zero, their energies agreed within 0.13 meV per atom in nine of ten, but about one magnetic run in fifty ended in another state."}, "notes": ["A learned potential took the relaxation's first steps, and DFT finished it. No distortion of lower symmetry was looked for, except any that an order of spins or orbitals brings, so the crystal may be unstable against one.", "The values with spin–orbit coupling rest on a further run, with no atom moved and the spins started along c. All the others leave it out. In our tests on six compounds, our DFT code and VASP differed by 0.01 eV per atom on average in the coupling's effect on the formation energy.", "The hull is built from a list of measured and predicted phases of these elements, in the same method. Most of those were relaxed by a learned potential and then loosely by DFT, which in a few left the potential's cell as it was.", "The energies of the metals with a U, and of O₂, F₂ and Cl₂, each have a shift that is fitted to measured formation enthalpies.", "The formation energy is relative to hcp Tl, Mn's fitted energy, solid Br₂ and Cl₂'s fitted energy.", "Our list of phases has no other structure of this formula, so none was compared.", "Its gap is called direct or indirect in the zone of the magnetic cell, which is twice as large as the crystal's primitive cell and folds its bands.", "In our tests on five chlorides and bromides, the gap in r²SCAN with a U was up to 1.5 eV too narrow.", "With spin–orbit coupling a gap in r²SCAN+U+rVV10 is usually too narrow, so it needn't be nearer the real one than the gap without.", "r²SCAN+U+rVV10 can choose the wrong magnetic order, or give one to a crystal that really has none."], "structure": {"cell": {"a": 5.319, "c": 4.907}, "sites": [["Tl", "1a", 0, 0, 0], ["Mn", "1d", 0.5, 0.5, 0.5], ["Br", "2e", 0, 0.5, 0.5], ["Cl", "1c", 0.5, 0.5, 0]], "relaxed_in": "r²SCAN+U+rVV10 (U = 1.7 eV on Mn)", "before_relaxation": {"source": "a calculated one from the Alexandria database", "space_group": "P4/mmm", "cell": {"a": 5.407, "c": 4.949}, "sites": [["Tl", "1a", 0, 0, 0], ["Mn", "1d", 0.5, 0.5, 0.5], ["Br", "2e", 0, 0.5, 0.5], ["Cl", "1c", 0.5, 0.5, 0]]}}, "values": {"formation_energy_eV_per_atom": -1.225, "energy_above_hull_meV_per_atom": 41, "band_gap_eV": 3.65, "gap_is_direct": false, "least_direct_gap_eV": 3.77, "density_g_per_cm3": 5.44, "volume_Å3_per_atom": 27.76, "magnetic_order": "antiferromagnetic", "kind_of_order_is_decided_in_this_method": true, "net_moment_μB_per_formula_unit": 0.0, "formation_energy_with_spin_orbit_eV_per_atom": -1.184, "band_gap_with_spin_orbit_eV": 3.28, "dimensions_of_bonding": 3, "is_polar": false, "nearest_neighbours_Å": {"Mn–Cl": 2.45, "Mn–Br": 2.66, "Tl–Br": 3.62}, "neighbours": {"Tl": "8 Br at 3.62 Å [distorted TlBr₈ cube]", "Mn": "2 Cl at 2.45 Å and 4 Br at 2.66 Å [MnCl₂Br₄ octahedron]", "Br": "2 Mn at 2.66 Å (180° apart) and 4 Tl at 3.62 Å", "Cl": "2 Mn at 2.45 Å (180° apart)"}, "shortest_distances_of_other_pairs_Å": {"Tl–Cl": 3.76}, "lowest_mixture_of_other_formulas": [{"formula": "TlMnBr3", "space_group": "Pnma", "share_of_atoms": 0.667, "formation_energy_eV_per_atom": -1.159, "structure_is_by_analogy": true}, {"formula": "TlMnCl3", "space_group": "Pnma", "share_of_atoms": 0.333, "formation_energy_eV_per_atom": -1.48, "structure_is_from": "the Materials Project"}], "energy_above_that_mixture_meV_per_atom": 41}, "notes_on_the_results": {"notes": ["Through its 8 Br, Tl shares faces with 2 Tl, edges with 4 Tl and 8 Mn, and corners with 8 Tl. Through its 4 Br and 2 Cl, Mn shares edges with 8 Tl, and corners with 6 Mn (Mn–Cl/Br–Mn 180°).", "Occupations of the d shells' natural orbitals, out of 1 for each spin, with U = 1.7 eV on Mn: Mn, majority 1.00 × 3, 0.99 × 2 and minority 0.11, 0.10, 0.03 × 3."]}, "run_times": {"relaxation_and_ground_state": ["The learned potential PET-OMat, first guess at the structure, which DFT may not use (5 atoms): 7 s on 4 vCPUs (Intel Xeon).", "Our DFT code, r²SCAN+U+rVV10 single point, 9 runs (spin-polarised): from 7 s (5 atoms, 54 k-points, light settings) to 11 s (10 atoms, 24 k-points, light settings) on 4 vCPUs (Intel Xeon), summing to 80 s.", "Our DFT code, r²SCAN+U+rVV10 relaxation (5 atoms, 72 k-points, spin-polarised, 5 steps): 17 s on 4 vCPUs (Intel Xeon).", "Our DFT code, r²SCAN+U+rVV10 relaxation, 2 runs (spin-polarised): 8 s (10 atoms, 5×5×5 k-mesh, 4 steps) and 31 s (5 atoms, 250 k-points, 2 steps) on 16 vCPUs (Intel Xeon).", "Our DFT code, r²SCAN+U+rVV10 single point with band energies, 2 runs (10 atoms, 5×5×5 k-mesh, spin-polarised): 7 s (bands at 18 k-points) and 8 s (bands at 39 k-points) on 16 vCPUs (Intel Xeon).", "Our DFT code, r²SCAN+U+rVV10 single point with band energies (10 atoms, 3×3×3 k-mesh, bands at 8 k-points, spin-polarised): 14 s on 4 vCPUs (Intel Xeon).", "Our DFT code, r²SCAN+U+rVV10+SOC single point with band energies, 2 runs (10 atoms, 3×3×3 k-mesh): 9 s (bands at 8 k-points) and 16 s (with a search for the band edges over many further k-points) on 16 vCPUs (Intel Xeon).", "Together these used 29 vCPU-minutes."]}}